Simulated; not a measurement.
{"formula": "LaVO4", "space_group": "P2_1/c", "property": "a first look at the phonon spectrum and its stability", "method": {"name": "harmonic phonons in a learned potential, starting from the crystal as relaxed in r²SCAN", "program": "the learned potential PET-MAD", "settings": {"potential": "PET-MAD"}, "run_in": "PET-MAD", "by_quantity": ["standard entropy: PET-MAD, harmonic, on a structure that the potential relaxed and DFT didn't, at 298 K", "heat capacity: PET-MAD, harmonic, at constant volume, on a structure that the potential relaxed and DFT didn't, at 298 K", "highest phonon at Γ without LO–TO splitting: PET-MAD, harmonic, on a structure that the potential relaxed and DFT didn't"], "in_general": "The potential, and not DFT, relaxes the crystal. Force constants come from moving each atom in a supercell. A potential has no electric fields or spins, so the LO–TO splitting is missing. In PET-MAD, 14 of 217 non-magnetic crystals known at room temperature have imaginary modes, and nine in ten of the stable ones' entropies lie within 8% of measured ones (CRC Handbook; Robie and Hemingway, 1995). The potential gives the forces, and no DFT is run. Our own scripts relax the crystal, and find the force constants and frequencies at the calculated wavevectors. phonopy interpolates, and the scripts sum over its modes."}, "notes": ["Harmonic phonons in the learned potential PET-MAD, which learned r²SCAN, from moving each atom in a supercell at least 13 Å across. The potential itself relaxed the crystal, to 13.90 Å³ per atom, and every value here is for that structure, which DFT didn't relax. The potential has no electric fields, so a polar insulator's LO–TO splitting is missing, and the top of its spectrum may be too low.", "Dispersion: every mode's frequency in cm⁻¹ along three lines from Γ, in the reciprocal axes of the conventional cell, up to the wave that doubles the primitive cell. A point with * is interpolated."], "caution": "Some of these results are doubtful; see the notes after them.", "structure": {"cell": {"a": 6.724, "b": 7.29, "c": 8.4, "beta": 125.73}, "sites": [["La", "4e", 0.1756, 0.1564, 0.2781], ["V", "4e", 0.3138, 0.6649, 0.1988], ["O", "4e", 0.1116, 0.6562, 0.6141], ["O", "4e", 0.1814, 0.0016, 0.7541], ["O", "4e", 0.3424, 0.6054, 0.0181], ["O", "4e", 0.391, 0.2202, 0.1183]], "relaxed_in": "r²SCAN", "starting_structure": "a measured one from the Crystallography Open Database"}, "values": {"has_no_imaginary_phonon_by_a_learned_potential": true, "lowest_optical_phonon_at_Γ_(negative_if_imaginary)_by_a_learned_potential_in_cm⁻¹": 65, "highest_phonon_at_Γ_without_the_LO_shift_by_a_learned_potential_in_cm⁻¹": 844, "lowest_phonon_among_the_waves_that_double_the_cell_(negative_if_imaginary)_by_a_learned_potential_in_cm⁻¹": 45, "most_imaginary_phonon_(negative_or_0_if_there_is_none)_by_a_learned_potential_in_cm⁻¹": 0, "top_of_the_phonon_spectrum_by_a_learned_potential_in_cm⁻¹": 900, "mean_phonon_frequency_by_a_learned_potential_in_cm⁻¹": 351, "ratio_of_the_lowest_phonon_gap's_upper_edge_to_its_lower_(1_if_there_is_no_gap)_by_a_learned_potential": 1.54, "zero-point_energy_by_a_learned_potential_in_meV_per_atom": 65.3, "vibrational_entropy_at_298_K_by_a_learned_potential_in_J/(K·mol_of_atoms)": 22.5, "harmonic_heat_capacity_at_298_K_by_a_learned_potential_in_J/(K·mol_of_atoms)": 19.2}, "notes_on_the_results": {"notes": ["Stability: no mode is imaginary at the wavevectors that were calculated. Between them the interpolation dips to 46i cm⁻¹ in a few modes, which is probably its own error.", "At Γ the optical modes are at 65, 70, 78, 87, 89, 98, 101, 102, 113, 124, 126, 129, 135, 139, 149 (×2), 151, 152, 161, 162, 165, 177, 184, 192, 193, 212, 217, 219, 220, 229, 241, 244, 244, 283, 285, 294, 298, 316, 320, 329, 337, 347, 348, 365, 380, 380, 381, 402, 403, 410, 415, 417, 457, 730, 733, 734, 751, 752, 756, 773, 776, 794, 799, 801, 816, 824, 827, 834 and 844 cm⁻¹. The whole spectrum's top is 900 cm⁻¹.", "On the zone's boundary, where a wave doubles the cell, the lowest mode at each point is 45 cm⁻¹ at q = (0, 0, 1/2), 49 cm⁻¹ at q = (0, 1/2, 0), 54 cm⁻¹ at q = (0, 1/2, 1/2), 59 cm⁻¹ at q = (1/2, 0, 0), 61 cm⁻¹ at q = (1/2, 0, 1/2), 68 cm⁻¹ at q = (1/2, 1/2, 1/2) and 76 cm⁻¹ at q = (1/2, 1/2, 0). The softest has 63% of its kinetic energy on La, 23% on O and 14% on V, and moves the atoms mostly along a. Here q is in the reciprocal axes of the conventional cell.", "Branches, with each element's share of their kinetic energy: 56 from 0 to 472 cm⁻¹ (64% O, 21% La, 14% V); 16 from 726 to 900 cm⁻¹ (75% O, 25% V). The gap between them is 254 cm⁻¹ wide, and the frequency of its upper edge is 1.54 times that of its lower edge.", "The mean frequency is 351 cm⁻¹. By element it is 117 for La, 400 for V and 397 for O. At 298 K the root-mean-square displacement along one axis, averaged over all directions, is 0.094 Å for La, 0.088 Å for V and 0.118 Å for O. No displacement here counts as a value, and each may be far off, since they rest on the longest waves, which the interpolation makes too soft.", "The zero-point energy is 65.3 meV per atom, and the vibrational free energy, with it, is 32 meV per atom at 298 K, −64 at 600 K and −246 at 1000 K. At 298 K the entropy is 22.5 and the heat capacity at constant volume 19.2 J/(K·mol of atoms), which is 77% of 3R. These leave out anharmonicity, thermal expansion and any part of the electrons or spins.", "Along (ζ, 0, 0), ζ = 0: 0 (×3), 65, 70, 78, 87, 89, 98, 101, 102, 113, 124, 126, 129, 135, 139, 149 (×2), 151, 152, 161, 162, 165, 177, 184, 192, 193, 212, 217, 219, 220, 229, 241, 244, 244, 283, 285, 294, 298, 316, 320, 329, 337, 347, 348, 365, 380, 380, 381, 402, 403, 410, 415, 417, 457, 730, 733, 734, 751, 752, 756, 773, 776, 794, 799, 801, 816, 824, 827, 834, 844; ζ = 1/4*: 35i, 37, 54, 61, 64, 80, 93, 93, 101, 105, 109, 113, 124, 132, 137, 140, 144, 145, 152, 155, 165, 170, 172, 174, 189, 192, 196, 198, 208, 209, 211, 216, 232, 240, 240, 256, 278, 291, 300, 312, 315, 328, 336, 340, 346, 353, 359, 364, 376, 378, 387, 394, 407, 414, 418, 467, 728, 731, 739, 747, 753, 767, 773, 774, 776, 789, 816, 818, 828, 850, 857, 862; ζ = 1/2: 59, 65, 74, 81, 81, 85, 97, 100, 106, 114, 117, 119, 125, 132, 137, 149, 149, 150, 153, 155, 167, 171, 180, 183, 187, 192, 193, 200, 201, 209, 214, 224, 235, 238, 238, 265, 272, 301, 301, 303, 333, 335, 339, 347, 348, 352, 355, 364, 367, 375, 375, 383, 410, 412, 418, 472, 730, 735, 735, 747, 750, 758, 769, 775, 793, 802, 821, 822, 835, 837, 859, 900.", "Along (0, ζ, 0), ζ = 0: as above; ζ = 1/4*: 20, 34, 48, 52, 70, 78, 84, 87, 99, 103, 103, 109, 118, 127, 128, 137, 138, 144, 146, 153, 156, 158, 176, 178, 184, 195, 196, 200, 208, 212, 218, 222, 231, 238, 245, 246, 277, 278, 303, 309, 318, 320, 329, 340, 350, 352, 369, 375, 378, 386, 393, 399, 409, 411, 429, 452, 735, 738, 748, 757, 759, 761, 776, 781, 784, 799, 800, 818, 830, 834, 841, 865; ζ = 1/2: 49 (×2), 60 (×2), 75 (×2), 99 (×2), 104 (×2), 107 (×2), 117 (×2), 135 (×2), 140 (×2), 146 (×2), 156 (×2), 182 (×2), 199 (×2), 203 (×2), 204 (×2), 217 (×2), 234 (×2), 246 (×2), 275 (×2), 315 (×2), 321 (×2), 338 (×2), 357 (×2), 364 (×2), 380 (×2), 395 (×2), 411 (×2), 440 (×2), 742 (×2), 750 (×2), 765 (×2), 775 (×2), 798 (×2), 826 (×2), 835 (×2), 863 (×2).", "Along (0, 0, ζ), ζ = 0: as above; ζ = 1/4*: 27, 32, 50, 51, 70, 78, 86, 90, 93, 100, 106, 114, 126, 130, 133, 141, 142, 147, 150, 156, 160, 163, 164, 177, 185, 185, 189, 198, 210, 212, 219, 221, 226, 235, 237, 239, 284, 290, 300, 301, 313, 328, 331, 346, 350, 351, 360, 364, 380, 388, 399, 402, 409, 413, 430, 451, 730, 731, 738, 747, 754, 770, 774, 782, 788, 808, 812, 817, 825, 832, 840, 868; ζ = 1/2: 45 (×2), 61 (×2), 79 (×2), 85 (×2), 99 (×2), 110 (×2), 134 (×2), 138 (×2), 149 (×2), 159 (×2), 160 (×2), 169 (×2), 189 (×2), 199 (×2), 206 (×2), 221 (×2), 224 (×2), 233 (×2), 287 (×2), 307 (×2), 319 (×2), 339 (×2), 360 (×2), 367 (×2), 375 (×2), 404 (×2), 412 (×2), 438 (×2), 729 (×2), 743 (×2), 757 (×2), 788 (×2), 800 (×2), 824 (×2), 831 (×2), 871 (×2)."], "on_the_method": {"caveats": ["Stability: no mode is imaginary at the wavevectors that were calculated. Between them the interpolation dips to 46i cm⁻¹ in a few modes, which is probably its own error."]}}, "run_times": {"this_calculation": ["The learned potential PET-MAD, relaxation, and finite-displacement phonons in a supercell (192 atoms, 144 displacements): 98 s on 4 vCPUs (Intel Xeon).", "phonopy, phonon spectrum and thermal properties from given force constants (24 atoms): 3 s on 4 vCPUs (Intel Xeon).", "phonopy, phonon dispersion from given force constants (24 atoms): 2 s on 4 vCPUs (Intel Xeon).", "Together these used 6.9 vCPU-minutes."]}}